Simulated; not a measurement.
{"formula": "ZrMn3", "space_group": "P1", "property": "plasma frequency and Fermi velocity", "method": {"name": "r²SCAN", "program": "The DFT code and BoltzTraP2 26.3.1", "known_error": "In our tests on 28 metals, its plasma frequencies missed the measured ones by 13% in the median and were mostly too high, most of all in the magnets Fe and FeSn, at 1.7 and 2.6 times the measured."}, "notes": ["BoltzTraP2 interpolated the bands from 2185 irreducible k-points. The sums over the Fermi surface are at 300 K, without spin–orbit coupling. The plasma frequency is Drude's, unscreened. All electrons are taken to have one mean free path λ, which isn't calculated. Correlations that make electrons heavier are left out.", "These are the figures of the magnetic order that is given, and can change much with that order.", "The remaining notes are on the crystal's structure and ground state.", "A non-collinear magnetic order, of which none was calculated, may be lower.", "r²SCAN can give a metal moments that are too large, or that the real one lacks, and can choose the wrong order.", "r²SCAN's large moments on Mn made several metals' volumes over 5% too large in our tests."], "structure": {"cell": {"a": 5.15, "b": 5.162, "c": 8.348, "alpha": 88.87, "beta": 89.97, "gamma": 60.14}, "sites": [["Zr", "1a", 0, 0, 0], ["Zr", "1a", 0.0169, 0.9814, 0.3792], ["Zr", "1a", 0.6584, 0.6847, 0.8592], ["Mn", "1a", 0.0053, 0.4875, 0.1821], ["Mn", "1a", 0.1571, 0.1829, 0.6818], ["Mn", "1a", 0.1802, 0.654, 0.6893], ["Mn", "1a", 0.3455, 0.3236, 0.9424], ["Mn", "1a", 0.3473, 0.3276, 0.4302], ["Mn", "1a", 0.5078, 0.9812, 0.1889], ["Mn", "1a", 0.5202, 0.4992, 0.1843], ["Mn", "1a", 0.6842, 0.663, 0.492], ["Mn", "1a", 0.694, 0.155, 0.6812]], "relaxed_in": "r²SCAN", "starting_structure": "a calculated one from the Alexandria database"}, "values": {"plasma_frequency_eV": 0.95, "rms_fermi_velocity_1e5_m_per_s": 0.85, "resistivity_times_mean_free_path_1e-16_ohm_m2": 50.6, "lowest_plasma_frequency_eV": 0.85, "highest_plasma_frequency_eV": 1.09, "resistivity_times_mean_free_path_along_best_axis_1e-16_ohm_m2": 39.5, "resistivity_times_mean_free_path_along_worst_axis_1e-16_ohm_m2": 60.6}, "ground_state": {"method": "r²SCAN", "program": "dft", "energy_above_hull_meV_per_atom": 47, "magnetic_order": "antiferromagnetic"}, "notes_on_the_results": {"notes": ["The plasma frequency is 1.09 eV at 14° from [101], 0.87 at 14° from the normal to the ac plane and 0.85 at 26° from a, with a root mean square of 0.95. On their own k-mesh, these sums have 0.76 states per eV and atom at the Fermi level.", "The resistivity times λ is 39.5 × 10⁻¹⁶ Ω m² at 15° from [101], 57.2 at 24° from [1−10] and 60.6 at 17° from [110], with a harmonic mean of 50.6.", "The remaining notes are on the crystal's structure and ground state.", "The crystal's relaxation began in space group P3m1 with 12 atoms in the primitive cell, and didn't keep that symmetry."]}, "run_times": {"this_property": ["r²SCAN single point with band energies, 20 runs (24 atoms, 240 k-points, spin-polarised): from 2.6 min (bands at 147 k-points) to 12 min (bands at 271 k-points) on 16 vCPUs, summing to 2.1 h.", "BoltzTraP2, band interpolation and Boltzmann transport, 4 runs (24 atoms, 28 bands): from 8 s (812 irreducible k-points) to 24 s (2,185 irreducible k-points) on 4 vCPUs (Intel Xeon), summing to 52 s.", "Together these used 33 vCPU-hours."]}}